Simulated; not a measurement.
{"formula": "CsKPtP2", "space_group": "Cmcm", "property": "relaxed structure and formation energy", "method": {"name": "r²SCAN+rVV10", "program": "our DFT code"}, "notes": ["A learned potential took the relaxation's first steps, and DFT finished it. No distortion of lower symmetry was looked for, except any that an order of spins or orbitals brings, so the crystal may be unstable against one.", "The values with spin–orbit coupling rest on a further run, with no atom moved. All the others leave it out. In our tests on six compounds, our DFT code and VASP differed by 0.01 eV per atom on average in the coupling's effect on the formation energy.", "The hull is built from a list of measured and predicted phases of these elements, in the same method. Most of those were relaxed by a learned potential and then loosely by DFT, which in a few left the potential's cell as it was.", "In our tests the cohesive energies of 22 transition metals missed by 0.4 eV per atom on average, and a compound carries its elements' errors in proportion.", "The formation energy is relative to bcc Cs, bcc K, fcc Pt and black P (measured enthalpies usually start from red P or else from white P, which lies higher).", "Our list of phases has no other structure of this formula, so none was compared."], "caution": "Some of these results are doubtful; see the notes after them.", "values": {"formation_energy_eV_per_atom": -0.685, "energy_above_hull_meV_per_atom": 0, "cohesive_energy_eV_per_atom": 3.67, "band_gap_eV": 0.85, "gap_is_direct": false, "least_direct_gap_eV": 0.96, "density_g_per_cm3": 5.15, "volume_Å3_per_atom": 27.66, "magnetic_order": "none", "formation_energy_with_spin_orbit_eV_per_atom": -0.669, "band_gap_with_spin_orbit_eV": 0.84, "least_direct_gap_with_spin_orbit_eV": 0.95, "dimensions_of_bonding": 3, "is_polar": false, "nearest_neighbours_Å": {"P–P": 2.18, "Pt–P": 2.4, "K–Pt": 3.2, "Cs–P": 3.6}, "neighbours": {"Cs": "8 P (2 at 3.60, 4 at 3.84 and 2 at 4.02 Å), 4 K (2 at 3.70 and 2 at 3.99 Å), 4 Pt at 3.93 Å and 2 Cs at 4.03 Å [distorted CsP₈ cube]", "K": "2 Pt at 3.20 Å, 6 P (2 at 3.28 and 4 at 3.53 Å) and 4 Cs (2 at 3.70 and 2 at 3.99 Å)", "Pt": "4 P at 2.40 Å, 2 Pt at 3.08 Å and 2 K at 3.20 Å", "P": "1 P at 2.18 Å, 2 Pt at 2.40 Å, 3 K (1 at 3.28 and 2 at 3.53 Å) and 4 Cs (1 at 3.60, 2 at 3.84 and 1 at 4.02 Å)"}, "lowest_mixture_of_other_formulas": [{"formula": "Cs2PtP2", "space_group": "Cmcm", "share_of_atoms": 0.417, "formation_energy_eV_per_atom": -0.683, "structure_is_by_analogy": true}, {"formula": "KPtP", "space_group": "P2_13", "share_of_atoms": 0.35, "formation_energy_eV_per_atom": -0.727, "structure_is_from": "Alexandria"}, {"formula": "K5P4", "space_group": "C2/m", "share_of_atoms": 0.15, "formation_energy_eV_per_atom": -0.547, "structure_is_by_analogy": true}, {"formula": "Cs2P3", "space_group": "Fmmm", "share_of_atoms": 0.083, "formation_energy_eV_per_atom": -0.621, "structure_is_from": "the Materials Project"}], "energy_above_that_mixture_meV_per_atom": -12}, "structure": {"cell": {"a": 6.756, "b": 13.283, "c": 6.165}, "sites": [["Cs", "4c", 0, 0.4025, 0.25], ["K", "4c", 0, 0.7886, 0.25], ["Pt", "4a", 0, 0, 0], ["P", "8g", 0.1615, 0.1115, 0.25]], "relaxed_in": "r²SCAN+rVV10", "before_relaxation": {"source": "a calculated one, made by putting other elements into a structure from the Materials Project or the Crystallography Open Database and relaxing it with the learned potential PET-OMat", "space_group": "Cmcm", "cell": {"a": 6.911, "b": 13.462, "c": 6.349}, "sites": [["Cs", "4c", 0, 0.4052, 0.25], ["K", "4c", 0, 0.7854, 0.25], ["Pt", "4a", 0, 0, 0], ["P", "8g", 0.1575, 0.1092, 0.25]]}}, "notes_on_the_results": {"notes": ["Through its 4 P, Pt shares edges with 2 Pt. That count leaves out Cs and K.", "The relaxed crystal is itself among the listed phases, one from our own calculations.", "No moments survive from a start with parallel spins.", "The band gap is indirect, from the zone-boundary point k = (0, 1, 0) to a point near k = (0.56, 0, 0.26). The least direct gap lies at a point near k = (0.54, 0, 0). Here k is in the reciprocal axes of the conventional cell.", "At its size, the gap in r²SCAN+rVV10 is typically 20 to 40% too narrow, by our tests, and can be under half the real one."], "on_the_method": {"known_error": "On compounds with a large volume per atom in our tests, it missed measured formation enthalpies by 0.06 eV per atom and volumes by 1.7% on average. Its competing phases and elements may have used any of our builds. Put on one zero, their energies agreed within 0.13 meV per atom in nine of ten, but about one magnetic run in fifty ended in another state."}}, "run_times": {"relaxation_and_ground_state": ["The learned potential PET-MAD, first guess at the structure, which DFT may not use (10 atoms): 13 s on 4 vCPUs (Intel Xeon).", "Our DFT code, r²SCAN+rVV10 single point, 3 runs (10 atoms): from 8 s (48 k-points) to 13 s (128 k-points) on 4 vCPUs, summing to 31 s.", "Our DFT code, r²SCAN+rVV10 relaxation (10 atoms, 36 k-points, 6 steps): 15 s on 4 vCPUs (AMD EPYC).", "Our DFT code, r²SCAN+rVV10 relaxation (10 atoms, 96 k-points, 2 steps): 7 s on 16 vCPUs (AMD EPYC).", "Our DFT code, r²SCAN+rVV10 single point with band energies (10 atoms, 96 k-points, bands at 97 k-points): 9 s on 16 vCPUs (AMD EPYC).", "Our DFT code, r²SCAN+rVV10 single point with band energies (10 atoms, 96 k-points, bands at 21 k-points): 12 s on 4 vCPUs (Intel Xeon).", "Our DFT code, r²SCAN+rVV10+SOC single point with band energies (10 atoms, 48 k-points, bands at 12 k-points): 12 s on 16 vCPUs (AMD EPYC).", "Together these used 12 vCPU-minutes."]}}